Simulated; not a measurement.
{"step": "Mo(CH2CHCH2)Cp(CO)2* → Mo(CH2CCH2)Cp(CO)2* + H*", "covered_by": "NH*, 18 in the cell, or 10.8 a nm²", "abbreviations": {"Cp": "cyclopentadienyl, C5H5"}, "face": "Mo(321)", "about": "Part of a network of reactions for the thermal atomic layer deposition of Mo on itself. The slab was cut from the crystal at rev-vdW-DF2's lattice (a = 3.149 Å), and is 8.2 Å thick, with its lowest 45% of atoms held. It has narrow (110) terraces, between close-packed steps. In rev-vdW-DF2's tests of this slab with Cl, CO and an adatom, a finer k-mesh than the energies' moved an energy of adsorption by up to 0.02 eV (0.9%), a wider cell (where the site was the same) by 0.010 eV (0.5%), and more held layers by 0.007 eV (0.4%), where the percentages are of those energies' mean size.", "method": "Plane-wave PAW DFT in our DFT code. rev-vdW-DF2 made the structures and vibrations, from starts that learned potentials proposed, and r²SCAN+rVV10, optB88-vdW and RPBE are single points on those structures. optB88-vdW is close kin to rev-vdW-DF2, so their agreement shows little. RPBE has no dispersion, so it binds large fragments too weakly, to the slab and to each other. A star marks what is adsorbed. Energies are electronic, with no zero-point energy unless they say so. PET-MAD ran with D3 dispersion. The slab is Mo99, with its lowest 45 atoms held, in a cell of 1.67 nm² by 27.5 Å, with a dipole correction. Its k-mesh is 2×2 shifted for structures and 2×2 shifted for energies, which are extrapolated from a Gaussian smearing of 0.2 eV. Each energy had a search for lower electronic states. rev-vdW-DF2's also tested for a magnet, and the other methods have spin only where it found one. In a bond or a structure the slab's atoms are marked (s) and the layer's (l), and z is from the slab's highest atom under the layer alone. Atoms count as bonded within 1.22 times the sum of their covalent radii plus 0.1 Å, and hollows of different stacking aren't told apart. Wavenumbers are with the slab held still, so by the reduced mass the stretch of a bond to one of its atoms is too low, by up to about half where that atom is much the lighter. The layer is held still too, so the stretch of a heavy atom's bond to one of its light atoms can be several times too low. The layer's copies are spectators, and whatever the equation names is added to them. Every structure has that same count, which stay whole on the slab but are arranged anew, and its energy is taken against the layer alone, as its own search arranged it, which needn't be the lowest way. What is added can squeeze the spectators into the rest of a small cell, which can cost more than on a wide face at this coverage. Only a metal atom that is added, bare or in a complex, may bond to spectators, and not if one of its ligands is their like. Any other bond to one counts as another species, and so as another step. Whether such a layer would form, or last at a process's temperature, isn't tested here. Each reactant and product is at its lowest found, in a cell of its own with the whole layer. But Mo(CH2CHCH2)Cp(CO)2* was sought by landing the free molecule, so a lower form may lie behind a barrier. A path may pass through such a form, and the values still count from the given one.", "the_layer_alone_in_rev-vdW-DF2": {"copies_by_their_bonds": {"N to 3 Mo": 18}}, "search": "The learned potential PET-MAD began 18 scans and 40 guesses with the bonds half made, tried tops in 112 further arrangements of the spectators, and refined the lowest. A further search put DFT's top on the clean face among the spectators. DFT tried only the lowest few paths, and a lower one may exist. Moves between sites, of the spectators too, are taken to be faster than the step.", "known_errors": ["Against 15 barriers of small molecules on Ru, Rh, Ir and NiAl, derived from measurements (three are those of functionals that match molecular beams, one of them RPBE), the mean absolute error was 0.41 eV (46% of the mean size) in rev-vdW-DF2, 0.50 (55%) in r²SCAN+rVV10, 0.35 (39%) in optB88-vdW and 0.16 (18%) in RPBE. On average rev-vdW-DF2 put the 7 from the gas 0.56 eV (77%) too low, the 5 splittings on the surface 0.29 eV (31%) too low and the 3 recombinations 0.28 eV (22%) too high. In rev-vdW-DF2, 29 differences between them of over 0.2 eV (0.87 on average) were 58% off, and 86% had the right sign. So rev-vdW-DF2 missed our pass mark (0.2 eV and 25%, with differences under 50% off and 85% right in sign). RPBE met it. Trends between faces are barely tested. No measured case had a halogen, a precursor or a large ligand, or was on Mo or a silicide.", "In all 26 whole reactions that were checked against tabulated enthalpies (of metal halides, carbonyls and RuO₄), all four methods put the way from the gaseous precursor to the film too far uphill, by a mean 1.6 to 1.9 eV a molecule (47% to 57% of the mean size). Their spread doesn't show this error, and how it's shared among the steps is unknown.", "That check is of clean faces. Among spectators only two values were checked, water's binding among O on Ru and CO's barrier to burning among O on Rh (with 0.44 of a layer, against the measured 0.5), and the mean absolute error was 0.18 eV (20% of the mean size) in rev-vdW-DF2, 0.33 (37%) in r²SCAN+rVV10, 0.18 (21%) in optB88-vdW and 0.27 (30%) in RPBE. These are too few for a pass.", "A lower arrangement may exist. A fragment that is no step's reactant has seldom had such a start.", "Of 161 random states and tops on covered faces, a search twice as long from another seed found one lower by over 0.1 eV for 29 (18%), by 1.12 eV at most, and only a higher one for 25. It found one for 1 of the 2 that had none.", "In 14 random cases with no spin in the narrower cells, VASP's r²SCAN+rVV10 gave the saddles' heights over their two ends within 0.008 eV of this program's on average (1.0% of their mean size), and 0.04 eV at worst."], "outcome": "The top is a saddle that was converged on DFT's forces, with a negative curvature along its mode. DFT relaxations from its two sides gave the structures before and after it. Those could stop at 0.05 eV/Å, so either may be a shelf and no true minimum.", "top_above_the_reactants_eV": {"covered": {"rev-vdW-DF2": 1.11, "r²SCAN+rVV10": 1.16, "optB88-vdW": 1.17, "RPBE": 1.54, "range": "0.43 eV, 35% of their mean size (0.06 eV without RPBE)"}, "clean": {"rev-vdW-DF2": 0.78, "r²SCAN+rVV10": 0.8, "optB88-vdW": 0.54, "RPBE": 0.04}}, "top_above_the_free_molecule_eV": {"covered": {"rev-vdW-DF2": 0.44, "r²SCAN+rVV10": 0.33, "optB88-vdW": 0.32, "RPBE": 1.78, "range": "1.46 eV, 203% of their mean size (0.12 eV without RPBE)", "signs": "agree"}, "clean": {"rev-vdW-DF2": -4.9, "r²SCAN+rVV10": -5.55, "optB88-vdW": -4.64, "RPBE": -2.31}}, "rise_of_the_top_from_the_clean_face_eV": {"rev-vdW-DF2": 5.34, "r²SCAN+rVV10": 5.88, "optB88-vdW": 4.96, "RPBE": 4.1, "range": "1.78 eV, 35% of their mean size (0.92 eV without RPBE)", "signs": "agree"}, "rates": {"about": "By transition-state theory, at kT/h over the highest in free energy of the top and the two sides, with no tunnelling, diffusion or count of equivalent paths. Where two fragments meet, a constant is per site, and is to be multiplied by both coverages. The adsorbate's atoms vibrate harmonically on a rigid slab, with imaginary modes and those under 50 cm⁻¹ raised to that, which understates the entropy of what is loosely bound. They leave out the layer's own vibrations and the entropy of its arrangements. The products apart have no energy here, so no rise to them is counted.", "°C": [200, 300, 400], "forward": {"rev-vdW-DF2_zero_point_change_to_the_top_eV": -0.17, "rev-vdW-DF2_prefactor_over_the_top_at_300_°C_per_s": "1.3e+12", "log10_rate_constant_per_s": {"rev-vdW-DF2": [2.0, 3.8, 5.1], "r²SCAN+rVV10": [1.6, 3.5, 4.8], "optB88-vdW": [1.4, 3.3, 4.7], "RPBE": [-2.5, 0.1, 1.9], "range": [4.5, 3.7, 3.2], "range_without_RPBE": [0.6, 0.5, 0.4]}}, "from_the_gas": {"about": "Of an ideal gas that is trapped at every collision, and then either leaves or takes this step, on 15 sites a nm². It assumes a free way to where the path begins, which may be a ready hole in the layer, so the real chance may be orders of magnitude lower.", "collisions_per_site_and_s_at_10_Pa": [5000.0, 4600.0, 4200.0], "log10_chance_per_collision_if_the_way_in_is_free": {"rev-vdW-DF2": [-9.0, -8.3, -7.7], "r²SCAN+rVV10": [-7.9, -7.3, -6.9], "optB88-vdW": [-7.7, -7.2, -6.8], "RPBE": [-23.3, -20.1, -17.8], "range": [15.6, 12.9, 11.0], "range_without_RPBE": [1.3, 1.1, 0.9]}}}, "in_rev-vdW-DF2": {"apart": {"Mo(CH2CHCH2)Cp(CO)2*": "it lies clear of the slab"}, "along_the_path": {"before": {"eV_against_the_top_on_the_structures_mesh": -0.98, "parting_C5–H6_Å": 1.1, "bonded": "no bond to the slab"}, "top": {"eV_against_the_top_on_the_structures_mesh": 0.0, "parting_C5–H6_Å": 1.62, "bonded": "C to 1 Mo; H to 1 Mo"}, "after": {"eV_against_the_top_on_the_structures_mesh": -0.41, "parting_C5–H6_Å": 2.46, "bonded": "C to 1 Mo; H to 2 Mo"}}, "at_the_top": {"bonds_to_the_slab_Å": {"C5–Mo(s)": [2.34], "H6–Mo(s)": [1.81]}, "own_bonds_Å": {"Mo1–C2": 2.29, "Mo1–C5": 2.29, "C2–C5": 1.44, "Mo1–C7": 2.34, "C5–C7": 1.43, "Mo1–C10": 2.37, "Mo1–C12": 2.43, "C10–C12": 1.42, "Mo1–C14": 2.4, "C12–C14": 1.43, "Mo1–C16": 2.35, "C14–C16": 1.42, "Mo1–C18": 2.32, "C10–C18": 1.43, "C16–C18": 1.43, "Mo1–C20": 1.93, "C20–O21": 1.17, "Mo1–C22": 1.96, "C22–O23": 1.17}, "bader_charge_e": -0.47, "bader_charges_e": {"Mo1": 1.34, "C2": -0.18, "C5": -0.29, "C7": -0.15, "C10": -0.13, "C12": -0.13, "C14": -0.13, "C16": -0.12, "C18": -0.14, "C20": 0.77, "O21": -1.14, "C22": 0.78, "O23": -1.14}, "work_function_eV": {"the_layer_alone": 2.89, "with_it": 3.72}, "wavenumbers_cm-1": "1017i 20 29 32 58 66 74 81 86 103 128 132 224 259 309 327 338 367 384 417 458 488 510 522 537 573 594 597 604 761 771 792 800 804 817 823 877 881 907 917 935 960 984 994 1001 1040 1050 1110 1157 1241 1273 1349 1352 1410 1416 1419 1440 1546 1885 1945 2969 2985 3035 3068 3094 3128 3139 3146 3156", "to_the_nearest_spectators_Å": ["H8–H(l) 1.83", "H15–H(l) 2.15", "H13–H(l) 2.19"], "structure_Å": "Mo1 0.00 0.00 4.57; C2 0.66 1.70 3.19; H3 1.41 2.35 3.66; H4 -0.15 2.26 2.71; C5 1.10 0.46 2.62; H6 0.20 -0.54 1.71; C7 2.05 -0.21 3.45; H8 2.40 -1.21 3.18; H9 2.79 0.39 3.98; C10 -1.43 -1.86 4.87; H11 -1.05 -2.85 5.11; C12 -1.74 -1.38 3.58; H13 -1.65 -1.92 2.64; C14 -2.24 -0.05 3.71; H15 -2.55 0.60 2.89; C16 -2.27 0.28 5.09; H17 -2.62 1.22 5.52; C18 -1.76 -0.84 5.82; H19 -1.67 -0.91 6.90; C20 0.43 1.48 5.73; O21 0.63 2.38 6.45; C22 1.37 -0.88 5.65; O23 2.17 -1.41 6.32; Mo(s) 1.07 0.18 0.30; H(l) 2.22 -2.02 1.56; H(l) -3.57 0.10 1.07; H(l) -0.17 -3.14 1.56"}}, "notes": ["Mo(CH2CHCH2)Cp(CO)2* is bound differently on the clean face (Mo to 6 Mo; C to 3 Mo (×3); H to 1 Mo (×3); C to 1 Mo (×6); C to 2 Mo; O to 1 Mo (×2)), so the two faces' values are of unlike states.", "The two faces' tops are bound in unlike ways, so their difference includes a change of path.", "In RPBE the reactant lies above the free molecule at this structure, so barriers and rates from that state mean little there."], "doubts": ["Some of these results are doubtful; see the notes after them."], "notes_on_the_results": {"doubts": ["In rev-vdW-DF2 1 of 6 starts of Mo(CH2CHCH2)Cp(CO)2* didn't stay as they were. The lowest of those became Mo(CH2CHCH2)(CO)2* + (Cp)*, 6.07 eV above the given state, which may be short-lived.", "On PET-MAD 6 of 56 starts of Mo(CH2CHCH2)Cp(CO)2* broke up, so it may split where it reaches the slab, as most of those starts put it in a ready hole in the layer. Its state is only the lowest that stayed whole.", "Mo(CH2CHCH2)Cp(CO)2* on the clean face has a ring that lies on the slab, and holds its Mo by only one carbon, so it's well on the way to splitting.", "In rev-vdW-DF2 1 of 5 starts of Mo(CH2CHCH2)Cp(CO)2* on the clean face didn't stay as they were. The lowest of those became MoCp(CO)2* + CH2CHCH2*, 0.60 eV above the given state, which may be short-lived."]}, "run_times": ["a search for a fragment's layers with the learned potential PET-MAD (171 atoms): 4,834 s on 16 vCPUs (Intel Xeon).", "anneals by molecular dynamics, and relaxations with a learned potential, and not DFT (135 atoms): 93 s on one shared H100.", "relaxations with a learned potential, and not DFT (135 atoms): 2 s on one shared H100.", "rev-vdW-DF2 relaxation of a slab in our DFT code, 4 runs (135 atoms): 174 to 371 s each on 16 vCPUs (AMD EPYC, Intel Xeon).", "rev-vdW-DF2 single point on a slab in our DFT code, with a search for lower electronic states, 4 runs (135 to 158 atoms): 76 to 890 s each on 16 vCPUs (AMD EPYC, Intel Xeon).", "a search for a fragment's poses with the learned potential PET-MAD (122 atoms): 4,320 s on 16 vCPUs (Intel Xeon).", "a search for a step's saddles with the learned potential PET-MAD, 3 runs (122 to 158 atoms): 2,743 to 4,957 s each on 16 vCPUs (AMD EPYC, Intel Xeon).", "a search for a fragment's poses among spectators with the learned potential PET-MAD (158 atoms): 2,374 s on 16 vCPUs (Intel Xeon).", "rev-vdW-DF2 search for a saddle and its ends in our DFT code, with the learned potential PET-MAD choosing the steps (158 atoms): 11,762 s on 16 vCPUs (Intel Xeon).", "r²SCAN+rVV10 single point on a slab in our DFT code, with a search for lower electronic states, 2 runs (135 to 158 atoms): 729 to 942 s each on 16 vCPUs (Intel Xeon).", "optB88-vdW single point on a slab in our DFT code, with a search for lower electronic states, 2 runs (135 to 158 atoms): 121 to 135 s each on 16 vCPUs (Intel Xeon).", "RPBE single point on a slab in our DFT code, with a search for lower electronic states, 2 runs (135 to 158 atoms): 99 to 127 s each on 16 vCPUs (Intel Xeon).", "rev-vdW-DF2 force constants of an adsorbate by finite differences in our DFT code, 4 runs (158 atoms): 2,155 to 6,291 s each on 16 vCPUs (Intel Xeon)."]}